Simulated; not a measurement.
{"material": "amorphous AlSmO₃ on 4H-SiC", "family": "amorphous insulators on GaN and silicon carbide", "design": {"channel": "4H-SiC", "host": "Al", "guest": "Sm", "share": 0.5, "nitrogen": 0}, "what": "one periodic stack of amorphous AlSmO₃ and 4H-SiC(0001), with two interfaces", "formula": "Al20Sm20C120H24O72Si120", "method": "Quenched from the melt with the learned potential PET-MAD, and partly relaxed in r²SCAN (our DFT code) with the channel's inner planes held. The barriers use this stack's line-up, HSE06 edges for the channel, and dielectric-dependent PBE0 edges for the vibrating glass. The channel is two mirrored halves, whose backs are capped with hydrogen and face each other across a gap.", "check_against_measurements": {"summary": "Barriers for holes were compared with 18 photoemission values from three groups, mostly of simple oxides on GaN. A change of insulator within one group's values was 0.63 eV off, against 1.03 eV for predicting no change, but among the metal oxides alone it was hardly better than predicting no change. Barriers for electrons failed the same check (1.6 eV off, no better than no change), and oxynitrides, the interface's own dipole and the other properties are unchecked.", "properties": {"barrier for holes": {"bar": "missed, with an error in a change of 0.63 eV, where 0.5 was allowed and predicting no change gives 1.03", "least_change_taken_as_resolved": "0.65 eV"}}, "failed": {"barrier for electrons": "an error in a change of 1.63 eV, against a bar of 0.50 and 1.60 for predicting no change"}}, "known_limit": "Against 12 measured cases on GaN and SiC, ten of this method's conduction edges were within about 0.8 eV, as often high as low. MgO's was about 3 eV too low, and that of an oxide of Al and Ti 1.5 eV too high. So a change in the barrier for electrons between insulators was no better than predicting none. Where our DFT code holds a lanthanide's 4f shell in the core, it uses pslibrary's PAW files with an added f projector. That projector was set by agreement with VASP, so a repeat in VASP isn't wholly independent.", "caveats": ["The learned potential treated Sm as Y. DFT has Sm with its 4f shell in the core, so the edges leave out any 4f levels.", "By our own rule, a cell is partly crystallised if its cations' strongest Bragg peak is over half a perfect crystal's. Glassy ones have 0.15 to 0.4 of it, and some lie between.", "The hybrid's gaps of these glasses can miss those of real films by about 2 eV either way. Silica's is 9.9 eV against a measured 8.9 (Afanas'ev and Stesmans, 2000), and MgO's barriers on GaN are 2.3 eV for holes and 0.1 for electrons, against a measured 1.2 and 2.8 (Supardan and colleagues, 2019)."], "against_photoemission": "This very pair wasn't compared. In the check's Al₂O₃ on 4H-SiC, the insulator's conduction edge over the channel's valence edge is 0.82 eV below one group's measured value, and the barrier for holes is 0.71 eV above one group's measured value. In the check's Al₂Hf₂O₇ on 4H-SiC, the insulator's conduction edge over the channel's valence edge is 0.24 eV below one group's measured value, and the barrier for holes is 1.01 eV above one group's measured value. This design may miss by another amount.", "quench_ps": 13.8, "partly_crystallised": false, "strongest_bragg_peak_of_the_cations": 0.173, "barriers_ev": {"electrons": 0.73, "holes": 2.361}, "r2scan_gap_at_one_k_point_ev": 3.043, "largest_force_left_ev_angstrom": 0.391, "structure_from_learned_potential": {"lattice_angstrom": [[9.228, 5.328, 0.0], [-9.228, 5.328, 0.0], [0.0, 0.0, 44.886]], "sites_fractional": [["Si", 0.0053, 0.5014, 0.6126], ["Si", 0.1625, 0.8317, 0.6105], ["Si", 0.9976, 0.9994, 0.6072], ["Si", 0.1712, 0.332, 0.6131], ["Si", 0.3349, 0.6647, 0.6111], ["Si", 0.3322, 0.1638, 0.611], ["Si", 0.497, 0.4962, 0.6108], ["Si", 0.6641, 0.8317, 0.6085], ["Si", 0.4951, 0.9941, 0.6114], ["Si", 0.671, 0.3352, 0.6122], ["Si", 0.8288, 0.6626, 0.6118], ["Si", 0.8336, 0.1682, 0.6099], ["C", 0.1687, 0.6674, 0.5973], ["C", 0.3311, 0.9979, 0.5969], ["C", 0.1677, 0.166, 0.5964], ["C", 0.3328, 0.4982, 0.5968], ["C", 0.4982, 0.8315, 0.5962], ["C", 0.5013, 0.3313, 0.5976], ["C", 0.6636, 0.6637, 0.5967], ["C", 0.8304, 0.0002, 0.5952], ["C", 0.6644, 0.1653, 0.5979], ["C", 0.8361, 0.4996, 0.5975], ["C", 0.9956, 0.8298, 0.5965], ["C", 0.0033, 0.3332, 0.5979], ["Si", 0.1669, 0.6666, 0.5549], ["Si", 0.3329, 0.9997, 0.5547], ["Si", 0.1674, 0.1673, 0.5544], ["Si", 0.3329, 0.4996, 0.5548], ["Si", 0.4992, 0.8329, 0.5543], ["Si", 0.5005, 0.333, 0.5549], ["Si", 0.6658, 0.6656, 0.5545], ["Si", 0.8326, 0.0003, 0.5536], ["Si", 0.666, 0.1667, 0.555], ["Si", 0.8339, 0.4998, 0.5551], ["Si", 0.999, 0.832, 0.5543], ["Si", 0.0011, 0.3337, 0.5552], ["C", 0.1667, 0.5, 0.5405], ["C", 0.3333, 0.8333, 0.5405], ["C", 0.1667, 1.0, 0.5405], ["C", 0.3333, 0.3333, 0.5405], ["C", 0.5, 0.6667, 0.5405], ["C", 0.5, 0.1667, 0.5405], ["C", 0.6667, 0.5, 0.5405], ["C", 0.8333, 0.8333, 0.5405], ["C", 0.6667, 1.0, 0.5405], ["C", 0.8333, 0.3333, 0.5405], ["C", 0.0, 0.6667, 0.5405], ["C", 0.0, 0.1667, 0.5405], ["Si", 0.1667, 0.5, 0.4983], ["Si", 0.3333, 0.8333, 0.4983], ["Si", 0.1667, 1.0, 0.4983], ["Si", 0.3333, 0.3333, 0.4983], ["Si", 0.5, 0.6667, 0.4983], ["Si", 0.5, 0.1667, 0.4983], ["Si", 0.6667, 0.5, 0.4983], ["Si", 0.8333, 0.8333, 0.4983], ["Si", 0.6667, 1.0, 0.4983], ["Si", 0.8333, 0.3333, 0.4983], ["Si", 0.0, 0.6667, 0.4983], ["Si", 0.0, 0.1667, 0.4983], ["C", 0.1667, 0.6667, 0.4843], ["C", 0.3333, 0.0, 0.4843], ["C", 0.1667, 0.1667, 0.4843], ["C", 0.3333, 0.5, 0.4843], ["C", 0.5, 0.8333, 0.4843], ["C", 0.5, 0.3333, 0.4843], ["C", 0.6667, 0.6667, 0.4843], ["C", 0.8333, 0.0, 0.4843], ["C", 0.6667, 0.1667, 0.4843], ["C", 0.8333, 0.5, 0.4843], ["C", 0.0, 0.8333, 0.4843], ["C", 0.0, 0.3333, 0.4843], ["Si", 0.1667, 0.6667, 0.4422], ["Si", 0.3333, 0.0, 0.4422], ["Si", 0.1667, 0.1667, 0.4422], ["Si", 0.3333, 0.5, 0.4422], ["Si", 0.5, 0.8333, 0.4422], ["Si", 0.5, 0.3333, 0.4422], ["Si", 0.6667, 0.6667, 0.4422], ["Si", 0.8333, 0.0, 0.4422], ["Si", 0.6667, 0.1667, 0.4422], ["Si", 0.8333, 0.5, 0.4422], ["Si", 0.0, 0.8333, 0.4422], ["Si", 0.0, 0.3333, 0.4422], ["C", 1.0, 0.5, 0.4283], ["C", 0.1667, 0.8333, 0.4283], ["C", 0.0, 0.0, 0.4283], ["C", 0.1667, 0.3333, 0.4283], ["C", 0.3333, 0.6667, 0.4283], ["C", 0.3333, 0.1667, 0.4283], ["C", 0.5, 0.5, 0.4283], ["C", 0.6667, 0.8333, 0.4283], ["C", 0.5, 1.0, 0.4283], ["C", 0.6667, 0.3333, 0.4283], ["C", 0.8333, 0.6667, 0.4283], ["C", 0.8333, 0.1667, 0.4283], ["Si", 1.0, 0.5, 0.3862], ["Si", 0.1667, 0.8333, 0.3862], ["Si", 0.0, 0.0, 0.3862], ["Si", 0.1667, 0.3333, 0.3862], ["Si", 0.3333, 0.6667, 0.3862], ["Si", 0.3333, 0.1667, 0.3862], ["Si", 0.5, 0.5, 0.3862], ["Si", 0.6667, 0.8333, 0.3862], ["Si", 0.5, 1.0, 0.3862], ["Si", 0.6667, 0.3333, 0.3862], ["Si", 0.8333, 0.6667, 0.3862], ["Si", 0.8333, 0.1667, 0.3862], ["C", 0.1667, 0.6667, 0.3721], ["C", 0.3333, 0.0, 0.3721], ["C", 0.1667, 0.1667, 0.3721], ["C", 0.3333, 0.5, 0.3721], ["C", 0.5, 0.8333, 0.3721], ["C", 0.5, 0.3333, 0.3721], ["C", 0.6667, 0.6667, 0.3721], ["C", 0.8333, 0.0, 0.3721], ["C", 0.6667, 0.1667, 0.3721], ["C", 0.8333, 0.5, 0.3721], ["C", 0.0, 0.8333, 0.3721], ["C", 0.0, 0.3333, 0.3721], ["H", 0.1667, 0.6667, 0.3483], ["H", 0.3333, 0.0, 0.3483], ["H", 0.1667, 0.1667, 0.3483], ["H", 0.3333, 0.5, 0.3483], ["H", 0.5, 0.8333, 0.3483], ["H", 0.5, 0.3333, 0.3483], ["H", 0.6667, 0.6667, 0.3483], ["H", 0.8333, 0.0, 0.3483], ["H", 0.6667, 0.1667, 0.3483], ["H", 0.8333, 0.5, 0.3483], ["H", 0.0, 0.8333, 0.3483], ["H", 0.0, 0.3333, 0.3483], ["Si", 0.0011, 0.5067, 0.9991], ["Si", 0.1635, 0.84, 0.9983], ["Si", 0.0055, 0.0167, 0.0014], ["Si", 0.1725, 0.3414, 0.9995], ["Si", 0.3321, 0.6732, 0.9985], ["Si", 0.3355, 0.1742, 0.9978], ["Si", 0.5011, 0.5107, 0.9986], ["Si", 0.6759, 0.8423, 0.9995], ["Si", 0.5034, 0.0062, 0.9979], ["Si", 0.6654, 0.3374, 0.0024], ["Si", 0.8322, 0.6725, 0.0016], ["Si", 0.8338, 0.1721, 0.0031], ["C", 0.1659, 0.6731, 0.0128], ["C", 0.3346, 0.0044, 0.0117], ["C", 0.1732, 0.1764, 0.0147], ["C", 0.3353, 0.5088, 0.0135], ["C", 0.5031, 0.839, 0.012], ["C", 0.5008, 0.3413, 0.0132], ["C", 0.6675, 0.6724, 0.0142], ["C", 0.836, 0.0072, 0.0154], ["C", 0.6649, 0.1707, 0.0149], ["C", 0.8344, 0.5049, 0.0141], ["C", 0.9994, 0.8416, 0.0134], ["C", 0.0033, 0.341, 0.0135], ["Si", 0.1667, 0.6677, 0.0555], ["Si", 0.3335, 0.0006, 0.055], ["Si", 0.1683, 0.1685, 0.0562], ["Si", 0.3338, 0.5016, 0.0557], ["Si", 0.5003, 0.8342, 0.0552], ["Si", 0.4994, 0.3347, 0.0558], ["Si", 0.6663, 0.6674, 0.0562], ["Si", 0.8336, 0.0006, 0.0568], ["Si", 0.6654, 0.1666, 0.0567], ["Si", 0.8337, 0.5007, 0.0565], ["Si", 0.0002, 0.835, 0.056], ["Si", 0.0013, 0.3353, 0.056], ["C", 0.1667, 0.5, 0.07], ["C", 0.3333, 0.8333, 0.07], ["C", 0.1667, 1.0, 0.07], ["C", 0.3333, 0.3333, 0.07], ["C", 0.5, 0.6667, 0.07], ["C", 0.5, 0.1667, 0.07], ["C", 0.6667, 0.5, 0.07], ["C", 0.8333, 0.8333, 0.07], ["C", 0.6667, 1.0, 0.07], ["C", 0.8333, 0.3333, 0.07], ["C", 0.0, 0.6667, 0.07], ["C", 0.0, 0.1667, 0.07], ["Si", 0.1667, 0.5, 0.1122], ["Si", 0.3333, 0.8333, 0.1122], ["Si", 0.1667, 1.0, 0.1122], ["Si", 0.3333, 0.3333, 0.1122], ["Si", 0.5, 0.6667, 0.1122], ["Si", 0.5, 0.1667, 0.1122], ["Si", 0.6667, 0.5, 0.1122], ["Si", 0.8333, 0.8333, 0.1122], ["Si", 0.6667, 1.0, 0.1122], ["Si", 0.8333, 0.3333, 0.1122], ["Si", 0.0, 0.6667, 0.1122], ["Si", 0.0, 0.1667, 0.1122], ["C", 0.1667, 0.6667, 0.1262], ["C", 0.3333, 0.0, 0.1262], ["C", 0.1667, 0.1667, 0.1262], ["C", 0.3333, 0.5, 0.1262], ["C", 0.5, 0.8333, 0.1262], ["C", 0.5, 0.3333, 0.1262], ["C", 0.6667, 0.6667, 0.1262], ["C", 0.8333, 0.0, 0.1262], ["C", 0.6667, 0.1667, 0.1262], ["C", 0.8333, 0.5, 0.1262], ["C", 0.0, 0.8333, 0.1262], ["C", 0.0, 0.3333, 0.1262], ["Si", 0.1667, 0.6667, 0.1683], ["Si", 0.3333, 0.0, 0.1683], ["Si", 0.1667, 0.1667, 0.1683], ["Si", 0.3333, 0.5, 0.1683], ["Si", 0.5, 0.8333, 0.1683], ["Si", 0.5, 0.3333, 0.1683], ["Si", 0.6667, 0.6667, 0.1683], ["Si", 0.8333, 0.0, 0.1683], ["Si", 0.6667, 0.1667, 0.1683], ["Si", 0.8333, 0.5, 0.1683], ["Si", 0.0, 0.8333, 0.1683], ["Si", 0.0, 0.3333, 0.1683], ["C", 1.0, 0.5, 0.1822], ["C", 0.1667, 0.8333, 0.1822], ["C", 0.0, 0.0, 0.1822], ["C", 0.1667, 0.3333, 0.1822], ["C", 0.3333, 0.6667, 0.1822], ["C", 0.3333, 0.1667, 0.1822], ["C", 0.5, 0.5, 0.1822], ["C", 0.6667, 0.8333, 0.1822], ["C", 0.5, 1.0, 0.1822], ["C", 0.6667, 0.3333, 0.1822], ["C", 0.8333, 0.6667, 0.1822], ["C", 0.8333, 0.1667, 0.1822], ["Si", 1.0, 0.5, 0.2244], ["Si", 0.1667, 0.8333, 0.2244], ["Si", 0.0, 0.0, 0.2244], ["Si", 0.1667, 0.3333, 0.2244], ["Si", 0.3333, 0.6667, 0.2244], ["Si", 0.3333, 0.1667, 0.2244], ["Si", 0.5, 0.5, 0.2244], ["Si", 0.6667, 0.8333, 0.2244], ["Si", 0.5, 1.0, 0.2244], ["Si", 0.6667, 0.3333, 0.2244], ["Si", 0.8333, 0.6667, 0.2244], ["Si", 0.8333, 0.1667, 0.2244], ["C", 0.1667, 0.6667, 0.2384], ["C", 0.3333, 0.0, 0.2384], ["C", 0.1667, 0.1667, 0.2384], ["C", 0.3333, 0.5, 0.2384], ["C", 0.5, 0.8333, 0.2384], ["C", 0.5, 0.3333, 0.2384], ["C", 0.6667, 0.6667, 0.2384], ["C", 0.8333, 0.0, 0.2384], ["C", 0.6667, 0.1667, 0.2384], ["C", 0.8333, 0.5, 0.2384], ["C", 0.0, 0.8333, 0.2384], ["C", 0.0, 0.3333, 0.2384], ["H", 0.1667, 0.6667, 0.2623], ["H", 0.3333, 0.0, 0.2623], ["H", 0.1667, 0.1667, 0.2623], ["H", 0.3333, 0.5, 0.2623], ["H", 0.5, 0.8333, 0.2623], ["H", 0.5, 0.3333, 0.2623], ["H", 0.6667, 0.6667, 0.2623], ["H", 0.8333, 0.0, 0.2623], ["H", 0.6667, 0.1667, 0.2623], ["H", 0.8333, 0.5, 0.2623], ["H", 0.0, 0.8333, 0.2623], ["H", 0.0, 0.3333, 0.2623], ["O", 0.0442, 0.5413, 0.8925], ["Al", 0.8382, 0.9948, 0.8746], ["Sm", 0.1766, 0.7112, 0.9267], ["O", 0.6487, 0.5985, 0.7007], ["Sm", 0.9631, 0.8677, 0.9366], ["O", 0.9124, 0.0048, 0.9094], ["O", 0.4993, 0.5252, 0.9622], ["Al", 0.7399, 0.5276, 0.7783], ["O", 0.6725, 0.8437, 0.6456], ["O", 0.9039, 0.5746, 0.7579], ["O", 0.5226, 0.5878, 0.9026], ["O", 0.0172, 0.8361, 0.7205], ["Al", 0.3519, 0.9625, 0.8368], ["Sm", 0.8928, 0.346, 0.683], ["Sm", 0.1529, 0.6183, 0.8483], ["O", 0.4215, 0.2537, 0.7494], ["O", 0.4145, 0.1118, 0.8135], ["Al", 0.1436, 0.2737, 0.866], ["O", 0.0939, 0.6113, 0.8031], ["O", 0.0198, 0.5023, 0.6485], ["O", 0.1481, 0.2459, 0.7567], ["O", 0.8237, 0.1724, 0.9668], ["Al", 0.1727, 0.315, 0.7191], ["Sm", 0.3661, 0.3458, 0.9297], ["O", 0.6927, 0.084, 0.8205], ["O", 0.8178, 0.0078, 0.7718], ["O", 0.3769, 0.7839, 0.9027], ["Al", 0.6702, 0.9402, 0.7982], ["O", 0.683, 0.3435, 0.6495], ["O", 0.6502, 0.9065, 0.8807], ["O", 0.4801, 0.9802, 0.6476], ["Al", 0.8603, 0.409, 0.8907], ["O", 0.4727, 0.8084, 0.7096], ["O", 0.9787, 0.2667, 0.8011], ["O", 0.0314, 0.3515, 0.7188], ["Sm", 0.0462, 0.4516, 0.7679], ["O", 0.4658, 0.0551, 0.8673], ["O", 0.2727, 0.9153, 0.7669], ["O", 0.0707, 0.0077, 0.7853], ["O", 0.1422, 0.6586, 0.721], ["Al", 0.0904, 0.9466, 0.8657], ["O", 0.3832, 0.8056, 0.8421], ["O", 0.0117, 0.0425, 0.9654], ["O", 0.5092, 0.3374, 0.6907], ["O", 0.1414, 0.8356, 0.9619], ["O", 0.2249, 0.4567, 0.8505], ["Al", 0.685, 0.183, 0.9476], ["Al", 0.7729, 0.7434, 0.8321], ["O", 0.3244, 0.6806, 0.9616], ["Al", 0.0006, 0.1246, 0.7814], ["O", 0.68, 0.3379, 0.964], ["Al", 0.7037, 0.507, 0.6737], ["Sm", 0.4669, 0.6031, 0.8513], ["O", 0.3565, 0.4505, 0.7086], ["O", 0.3294, 0.1655, 0.648], ["O", 0.4896, 0.4855, 0.6478], ["Sm", 0.0596, 0.7964, 0.7919], ["Sm", 0.9932, 0.2106, 0.9335], ["O", 0.9408, 0.1801, 0.8607], ["Al", 0.3367, 0.3162, 0.6703], ["Al", 0.9685, 0.6521, 0.7222], ["O", 0.7966, 0.2625, 0.9161], ["Sm", 0.0923, 0.9583, 0.679], ["O", 0.9863, 0.5149, 0.9614], ["Al", 0.5209, 0.4415, 0.7229], ["Al", 0.4897, 0.9077, 0.8752], ["O", 0.8269, 0.6783, 0.8029], ["Al", 0.8275, 0.9983, 0.66], ["Sm", 0.5216, 0.6731, 0.6789], ["O", 0.1772, 0.3441, 0.9633], ["O", 0.8279, 0.6591, 0.9641], ["Sm", 0.3736, 0.4068, 0.7808], ["O", 0.8472, 0.5158, 0.6972], ["O", 0.1786, 0.3119, 0.9041], ["O", 0.8089, 0.6512, 0.6477], ["O", 0.1515, 0.8335, 0.647], ["O", 0.812, 0.3532, 0.8532], ["O", 0.3008, 0.9786, 0.7002], ["Sm", 0.5312, 0.1477, 0.774], ["O", 0.5911, 0.5248, 0.7589], ["O", 0.8436, 0.9795, 0.697], ["Sm", 0.2076, 0.0529, 0.7428], ["O", 0.3424, 0.1883, 0.9621], ["O", 0.8329, 0.1583, 0.6473], ["O", 0.5305, 0.0272, 0.961], ["O", 0.1791, 0.1328, 0.8595], ["Sm", 0.6996, 0.9867, 0.7283], ["Sm", 0.5067, 0.1374, 0.6813], ["O", 0.4511, 0.4261, 0.8248], ["O", 0.1953, 0.3301, 0.6489], ["O", 0.6983, 0.8464, 0.9635], ["O", 0.6733, 0.3556, 0.7949], ["O", 0.1586, 0.8629, 0.8394], ["O", 0.5161, 0.3417, 0.891], ["O", 0.5477, 0.9338, 0.7701], ["O", 0.191, 0.1806, 0.6989], ["O", 0.3493, 0.6687, 0.6477], ["O", 0.9783, 0.9989, 0.6436], ["Al", 0.6425, 0.5243, 0.893], ["O", 0.0894, 0.8565, 0.8996], ["Sm", 0.3393, 0.7606, 0.7516], ["Sm", 0.5191, 0.7396, 0.9339], ["Sm", 0.5534, 0.2952, 0.8435], ["O", 0.2832, 0.5479, 0.7696], ["O", 0.6838, 0.1674, 0.7118], ["O", 0.9032, 0.8923, 0.8533], ["Sm", 0.2665, 0.7705, 0.6791], ["Al", 0.8537, 0.2316, 0.8325], ["Al", 0.8218, 0.5038, 0.9492], ["O", 0.7936, 0.5219, 0.9108], ["O", 0.6398, 0.7847, 0.8194], ["O", 0.6876, 0.601, 0.8578]]}, "structure_after_r2scan": {"lattice_angstrom": [[9.228, 5.328, 0.0], [-9.228, 5.328, 0.0], [0.0, 0.0, 44.886]], "sites_fractional": [["Si", 0.0003, 0.4959, 0.6112], ["Si", 0.1583, 0.825, 0.6106], ["Si", 0.9986, 0.9975, 0.6085], ["Si", 0.1708, 0.331, 0.6123], ["Si", 0.3316, 0.6635, 0.6111], ["Si", 0.3318, 0.1616, 0.6104], ["Si", 0.4968, 0.4946, 0.6099], ["Si", 0.6628, 0.8304, 0.6079], ["Si", 0.4982, 0.9959, 0.6112], ["Si", 0.6678, 0.3334, 0.6109], ["Si", 0.8272, 0.6622, 0.6104], ["Si", 0.833, 0.166, 0.6096], ["C", 0.1655, 0.6627, 0.5968], ["C", 0.3295, 0.9941, 0.5973], ["C", 0.1663, 0.1638, 0.5966], ["C", 0.3329, 0.4983, 0.5968], ["C", 0.4968, 0.8303, 0.5961], ["C", 0.4996, 0.3301, 0.5966], ["C", 0.6623, 0.6627, 0.596], ["C", 0.8316, 0.9991, 0.5956], ["C", 0.6658, 0.1658, 0.5972], ["C", 0.8339, 0.4987, 0.5969], ["C", 0.9948, 0.8292, 0.5962], ["C", 0.0019, 0.3303, 0.5974], ["Si", 0.1667, 0.6659, 0.5547], ["Si", 0.3324, 0.9987, 0.5549], ["Si", 0.1667, 0.1664, 0.5546], ["Si", 0.333, 0.4997, 0.5547], ["Si", 0.4987, 0.8326, 0.5543], ["Si", 0.4999, 0.3325, 0.5545], ["Si", 0.6656, 0.6656, 0.5541], ["Si", 0.833, 0.0002, 0.5538], ["Si", 0.6665, 0.1668, 0.5547], ["Si", 0.8337, 0.5, 0.5547], ["Si", 0.999, 0.8322, 0.5543], ["Si", 0.0007, 0.3328, 0.5549], ["C", 0.1667, 0.5, 0.5405], ["C", 0.3333, 0.8333, 0.5405], ["C", 0.1667, 1.0, 0.5405], ["C", 0.3333, 0.3333, 0.5405], ["C", 0.5, 0.6667, 0.5405], ["C", 0.5, 0.1667, 0.5405], ["C", 0.6667, 0.5, 0.5405], ["C", 0.8333, 0.8333, 0.5405], ["C", 0.6667, 1.0, 0.5405], ["C", 0.8333, 0.3333, 0.5405], ["C", 0.0, 0.6667, 0.5405], ["C", 0.0, 0.1667, 0.5405], ["Si", 0.1667, 0.5, 0.4983], ["Si", 0.3333, 0.8333, 0.4983], ["Si", 0.1667, 1.0, 0.4983], ["Si", 0.3333, 0.3333, 0.4983], ["Si", 0.5, 0.6667, 0.4983], ["Si", 0.5, 0.1667, 0.4983], ["Si", 0.6667, 0.5, 0.4983], ["Si", 0.8333, 0.8333, 0.4983], ["Si", 0.6667, 1.0, 0.4983], ["Si", 0.8333, 0.3333, 0.4983], ["Si", 0.0, 0.6667, 0.4983], ["Si", 0.0, 0.1667, 0.4983], ["C", 0.1667, 0.6667, 0.4843], ["C", 0.3333, 0.0, 0.4843], ["C", 0.1667, 0.1667, 0.4843], ["C", 0.3333, 0.5, 0.4843], ["C", 0.5, 0.8333, 0.4843], ["C", 0.5, 0.3333, 0.4843], ["C", 0.6667, 0.6667, 0.4843], ["C", 0.8333, 0.0, 0.4843], ["C", 0.6667, 0.1667, 0.4843], ["C", 0.8333, 0.5, 0.4843], ["C", 0.0, 0.8333, 0.4843], ["C", 0.0, 0.3333, 0.4843], ["Si", 0.1667, 0.6667, 0.4422], ["Si", 0.3333, 0.0, 0.4422], ["Si", 0.1667, 0.1667, 0.4422], ["Si", 0.3333, 0.5, 0.4422], ["Si", 0.5, 0.8333, 0.4422], ["Si", 0.5, 0.3333, 0.4422], ["Si", 0.6667, 0.6667, 0.4422], ["Si", 0.8333, 0.0, 0.4422], ["Si", 0.6667, 0.1667, 0.4422], ["Si", 0.8333, 0.5, 0.4422], ["Si", 0.0, 0.8333, 0.4422], ["Si", 0.0, 0.3333, 0.4422], ["C", 1.0, 0.5, 0.4283], ["C", 0.1667, 0.8333, 0.4283], ["C", 0.0, 0.0, 0.4283], ["C", 0.1667, 0.3333, 0.4283], ["C", 0.3333, 0.6667, 0.4283], ["C", 0.3333, 0.1667, 0.4283], ["C", 0.5, 0.5, 0.4283], ["C", 0.6667, 0.8333, 0.4283], ["C", 0.5, 1.0, 0.4283], ["C", 0.6667, 0.3333, 0.4283], ["C", 0.8333, 0.6667, 0.4283], ["C", 0.8333, 0.1667, 0.4283], ["Si", 1.0, 0.5, 0.3862], ["Si", 0.1667, 0.8333, 0.3862], ["Si", 0.0, 0.0, 0.3862], ["Si", 0.1667, 0.3333, 0.3862], ["Si", 0.3333, 0.6667, 0.3862], ["Si", 0.3333, 0.1667, 0.3862], ["Si", 0.5, 0.5, 0.3862], ["Si", 0.6667, 0.8333, 0.3862], ["Si", 0.5, 1.0, 0.3862], ["Si", 0.6667, 0.3333, 0.3862], ["Si", 0.8333, 0.6667, 0.3862], ["Si", 0.8333, 0.1667, 0.3862], ["C", 0.1667, 0.6667, 0.3721], ["C", 0.3333, 0.0, 0.3721], ["C", 0.1667, 0.1667, 0.3721], ["C", 0.3333, 0.5, 0.3721], ["C", 0.5, 0.8333, 0.3721], ["C", 0.5, 0.3333, 0.3721], ["C", 0.6667, 0.6667, 0.3721], ["C", 0.8333, 0.0, 0.3721], ["C", 0.6667, 0.1667, 0.3721], ["C", 0.8333, 0.5, 0.3721], ["C", 0.0, 0.8333, 0.3721], ["C", 0.0, 0.3333, 0.3721], ["H", 0.1667, 0.6667, 0.3483], ["H", 0.3333, 0.0, 0.3483], ["H", 0.1667, 0.1667, 0.3483], ["H", 0.3333, 0.5, 0.3483], ["H", 0.5, 0.8333, 0.3483], ["H", 0.5, 0.3333, 0.3483], ["H", 0.6667, 0.6667, 0.3483], ["H", 0.8333, 0.0, 0.3483], ["H", 0.6667, 0.1667, 0.3483], ["H", 0.8333, 0.5, 0.3483], ["H", 0.0, 0.8333, 0.3483], ["H", 0.0, 0.3333, 0.3483], ["Si", 0.0016, 0.5016, 0.9997], ["Si", 0.164, 0.8348, 0.9987], ["Si", 0.0047, 0.0131, 0.0013], ["Si", 0.172, 0.3367, 0.9992], ["Si", 0.3329, 0.6689, 0.9989], ["Si", 0.3338, 0.1663, 0.999], ["Si", 0.4999, 0.5048, 0.9994], ["Si", 0.6771, 0.8387, 0.0001], ["Si", 0.5021, 0.0009, 0.9984], ["Si", 0.6643, 0.3318, 0.0025], ["Si", 0.8296, 0.6653, 0.002], ["Si", 0.8333, 0.1682, 0.003], ["C", 0.1662, 0.6687, 0.0131], ["C", 0.334, 0.9988, 0.0127], ["C", 0.1724, 0.1721, 0.0148], ["C", 0.3343, 0.5041, 0.0137], ["C", 0.5036, 0.8351, 0.0123], ["C", 0.5001, 0.3361, 0.0134], ["C", 0.6666, 0.6677, 0.0147], ["C", 0.8361, 0.0045, 0.0157], ["C", 0.6646, 0.1667, 0.0151], ["C", 0.8339, 0.4995, 0.0144], ["C", 0.9981, 0.8369, 0.0131], ["C", 0.0031, 0.3366, 0.0136], ["Si", 0.1667, 0.6669, 0.0556], ["Si", 0.3334, 0.9993, 0.0553], ["Si", 0.168, 0.1679, 0.0562], ["Si", 0.3334, 0.5006, 0.0557], ["Si", 0.5005, 0.8335, 0.0553], ["Si", 0.4995, 0.3338, 0.0559], ["Si", 0.6661, 0.6667, 0.0563], ["Si", 0.8337, 0.0004, 0.0568], ["Si", 0.6653, 0.1659, 0.0567], ["Si", 0.8335, 0.4997, 0.0565], ["Si", 0.9998, 0.8344, 0.0558], ["Si", 0.0014, 0.3344, 0.0559], ["C", 0.1667, 0.5, 0.07], ["C", 0.3333, 0.8333, 0.07], ["C", 0.1667, 1.0, 0.07], ["C", 0.3333, 0.3333, 0.07], ["C", 0.5, 0.6667, 0.07], ["C", 0.5, 0.1667, 0.07], ["C", 0.6667, 0.5, 0.07], ["C", 0.8333, 0.8333, 0.07], ["C", 0.6667, 1.0, 0.07], ["C", 0.8333, 0.3333, 0.07], ["C", 0.0, 0.6667, 0.07], ["C", 0.0, 0.1667, 0.07], ["Si", 0.1667, 0.5, 0.1122], ["Si", 0.3333, 0.8333, 0.1122], ["Si", 0.1667, 1.0, 0.1122], ["Si", 0.3333, 0.3333, 0.1122], ["Si", 0.5, 0.6667, 0.1122], ["Si", 0.5, 0.1667, 0.1122], ["Si", 0.6667, 0.5, 0.1122], ["Si", 0.8333, 0.8333, 0.1122], ["Si", 0.6667, 1.0, 0.1122], ["Si", 0.8333, 0.3333, 0.1122], ["Si", 0.0, 0.6667, 0.1122], ["Si", 0.0, 0.1667, 0.1122], ["C", 0.1667, 0.6667, 0.1262], ["C", 0.3333, 0.0, 0.1262], ["C", 0.1667, 0.1667, 0.1262], ["C", 0.3333, 0.5, 0.1262], ["C", 0.5, 0.8333, 0.1262], ["C", 0.5, 0.3333, 0.1262], ["C", 0.6667, 0.6667, 0.1262], ["C", 0.8333, 0.0, 0.1262], ["C", 0.6667, 0.1667, 0.1262], ["C", 0.8333, 0.5, 0.1262], ["C", 0.0, 0.8333, 0.1262], ["C", 0.0, 0.3333, 0.1262], ["Si", 0.1667, 0.6667, 0.1683], ["Si", 0.3333, 0.0, 0.1683], ["Si", 0.1667, 0.1667, 0.1683], ["Si", 0.3333, 0.5, 0.1683], ["Si", 0.5, 0.8333, 0.1683], ["Si", 0.5, 0.3333, 0.1683], ["Si", 0.6667, 0.6667, 0.1683], ["Si", 0.8333, 0.0, 0.1683], ["Si", 0.6667, 0.1667, 0.1683], ["Si", 0.8333, 0.5, 0.1683], ["Si", 0.0, 0.8333, 0.1683], ["Si", 0.0, 0.3333, 0.1683], ["C", 1.0, 0.5, 0.1822], ["C", 0.1667, 0.8333, 0.1822], ["C", 0.0, 0.0, 0.1822], ["C", 0.1667, 0.3333, 0.1822], ["C", 0.3333, 0.6667, 0.1822], ["C", 0.3333, 0.1667, 0.1822], ["C", 0.5, 0.5, 0.1822], ["C", 0.6667, 0.8333, 0.1822], ["C", 0.5, 1.0, 0.1822], ["C", 0.6667, 0.3333, 0.1822], ["C", 0.8333, 0.6667, 0.1822], ["C", 0.8333, 0.1667, 0.1822], ["Si", 1.0, 0.5, 0.2244], ["Si", 0.1667, 0.8333, 0.2244], ["Si", 0.0, 0.0, 0.2244], ["Si", 0.1667, 0.3333, 0.2244], ["Si", 0.3333, 0.6667, 0.2244], ["Si", 0.3333, 0.1667, 0.2244], ["Si", 0.5, 0.5, 0.2244], ["Si", 0.6667, 0.8333, 0.2244], ["Si", 0.5, 1.0, 0.2244], ["Si", 0.6667, 0.3333, 0.2244], ["Si", 0.8333, 0.6667, 0.2244], ["Si", 0.8333, 0.1667, 0.2244], ["C", 0.1667, 0.6667, 0.2384], ["C", 0.3333, 0.0, 0.2384], ["C", 0.1667, 0.1667, 0.2384], ["C", 0.3333, 0.5, 0.2384], ["C", 0.5, 0.8333, 0.2384], ["C", 0.5, 0.3333, 0.2384], ["C", 0.6667, 0.6667, 0.2384], ["C", 0.8333, 0.0, 0.2384], ["C", 0.6667, 0.1667, 0.2384], ["C", 0.8333, 0.5, 0.2384], ["C", 0.0, 0.8333, 0.2384], ["C", 0.0, 0.3333, 0.2384], ["H", 0.1667, 0.6667, 0.2623], ["H", 0.3333, 0.0, 0.2623], ["H", 0.1667, 0.1667, 0.2623], ["H", 0.3333, 0.5, 0.2623], ["H", 0.5, 0.8333, 0.2623], ["H", 0.5, 0.3333, 0.2623], ["H", 0.6667, 0.6667, 0.2623], ["H", 0.8333, 0.0, 0.2623], ["H", 0.6667, 0.1667, 0.2623], ["H", 0.8333, 0.5, 0.2623], ["H", 0.0, 0.8333, 0.2623], ["H", 0.0, 0.3333, 0.2623], ["O", 0.0452, 0.5124, 0.8914], ["Al", 0.8346, 0.9678, 0.8729], ["Sm", 0.1773, 0.6963, 0.9257], ["O", 0.6388, 0.5823, 0.7005], ["Sm", 0.9598, 0.8522, 0.938], ["O", 0.9148, 0.9872, 0.9075], ["O", 0.4995, 0.5152, 0.963], ["Al", 0.7138, 0.4915, 0.7787], ["O", 0.6706, 0.8413, 0.6447], ["O", 0.8371, 0.4819, 0.7537], ["O", 0.5335, 0.563, 0.9029], ["O", 0.9657, 0.7962, 0.735], ["Al", 0.3458, 0.9297, 0.8383], ["Sm", 0.837, 0.3225, 0.6826], ["Sm", 0.1369, 0.5826, 0.8437], ["O", 0.3918, 0.2319, 0.7448], ["O", 0.4028, 0.0702, 0.8137], ["Al", 0.1448, 0.2482, 0.8649], ["O", 0.1067, 0.6239, 0.7956], ["O", 0.0029, 0.4852, 0.6475], ["O", 0.0805, 0.2235, 0.7495], ["O", 0.8217, 0.1676, 0.9668], ["Al", 0.1551, 0.3081, 0.7136], ["Sm", 0.3731, 0.3268, 0.9298], ["O", 0.6968, 0.0389, 0.8297], ["O", 0.8106, 0.9757, 0.7761], ["O", 0.3761, 0.748, 0.9003], ["Al", 0.6634, 0.9107, 0.8025], ["O", 0.6788, 0.348, 0.648], ["O", 0.6477, 0.8684, 0.8814], ["O", 0.5018, 0.9945, 0.6471], ["Al", 0.8602, 0.3903, 0.8909], ["O", 0.4605, 0.7928, 0.7154], ["O", 0.9596, 0.2503, 0.8021], ["O", 0.0374, 0.3744, 0.7075], ["Sm", 0.0261, 0.4243, 0.7639], ["O", 0.4578, 0.0193, 0.8688], ["O", 0.273, 0.9226, 0.7623], ["O", 0.1106, 0.0608, 0.788], ["O", 0.1142, 0.6346, 0.7316], ["Al", 0.0873, 0.922, 0.8664], ["O", 0.3793, 0.7756, 0.8407], ["O", 0.0118, 0.0394, 0.9653], ["O", 0.5008, 0.3215, 0.6901], ["O", 0.144, 0.8267, 0.9625], ["O", 0.2132, 0.4207, 0.8458], ["Al", 0.6798, 0.1716, 0.9477], ["Al", 0.7699, 0.7098, 0.8313], ["O", 0.3282, 0.6744, 0.9623], ["Al", 0.986, 0.1186, 0.7818], ["O", 0.6777, 0.3284, 0.964], ["Al", 0.6603, 0.4887, 0.669], ["Sm", 0.4613, 0.5767, 0.8536], ["O", 0.3444, 0.4376, 0.7062], ["O", 0.3357, 0.1658, 0.6469], ["O", 0.4988, 0.4834, 0.6474], ["Sm", 0.0676, 0.8208, 0.7919], ["Sm", 0.9926, 0.2025, 0.9314], ["O", 0.9448, 0.158, 0.8617], ["Al", 0.3216, 0.3001, 0.6696], ["Al", 0.9415, 0.6229, 0.7295], ["O", 0.7869, 0.2419, 0.9154], ["Sm", 0.9682, 0.8237, 0.6802], ["O", 0.9859, 0.5049, 0.9619], ["Al", 0.5009, 0.4223, 0.7228], ["Al", 0.492, 0.8775, 0.8739], ["O", 0.8259, 0.6528, 0.8003], ["Al", 0.8258, 0.9951, 0.6593], ["Sm", 0.5132, 0.679, 0.6797], ["O", 0.1775, 0.3379, 0.963], ["O", 0.8191, 0.6416, 0.9648], ["Sm", 0.3356, 0.3492, 0.7844], ["O", 0.8857, 0.5631, 0.6927], ["O", 0.1908, 0.3041, 0.9018], ["O", 0.8002, 0.6512, 0.6469], ["O", 0.1268, 0.8016, 0.6463], ["O", 0.8161, 0.3353, 0.8532], ["O", 0.2131, 0.9057, 0.6978], ["Sm", 0.5059, 0.1224, 0.7696], ["O", 0.5655, 0.4918, 0.7598], ["O", 0.8167, 0.9382, 0.6955], ["Sm", 0.1674, 0.0331, 0.7355], ["O", 0.3382, 0.1667, 0.9633], ["O", 0.8319, 0.1547, 0.6473], ["O", 0.5271, 0.0184, 0.9616], ["O", 0.1815, 0.1074, 0.8602], ["Sm", 0.685, 0.9606, 0.7318], ["Sm", 0.4364, 0.0779, 0.6837], ["O", 0.4447, 0.3941, 0.8274], ["O", 0.1983, 0.3334, 0.6478], ["O", 0.7068, 0.8435, 0.9644], ["O", 0.6471, 0.3237, 0.7965], ["O", 0.1534, 0.8355, 0.8408], ["O", 0.5326, 0.318, 0.8936], ["O", 0.5427, 0.9161, 0.7758], ["O", 0.177, 0.1724, 0.6955], ["O", 0.3349, 0.6628, 0.6479], ["O", 0.977, 0.9889, 0.6452], ["Al", 0.6526, 0.5018, 0.8929], ["O", 0.0877, 0.8357, 0.8999], ["Sm", 0.3237, 0.7347, 0.7589], ["Sm", 0.5257, 0.7215, 0.9342], ["Sm", 0.5472, 0.261, 0.8442], ["O", 0.2653, 0.5056, 0.7712], ["O", 0.6485, 0.1379, 0.7161], ["O", 0.9027, 0.8664, 0.8512], ["Sm", 0.165, 0.6618, 0.6801], ["Al", 0.8498, 0.2046, 0.8352], ["Al", 0.8224, 0.4923, 0.9499], ["O", 0.8067, 0.5121, 0.9113], ["O", 0.6333, 0.7487, 0.8201], ["O", 0.6945, 0.5697, 0.8571]]}, "definitions": "The barrier for holes is the channel's valence edge less the insulator's, and that for electrons is the insulator's conduction edge less the channel's. By our own rule, the glass's valence edge passes over one filled level for every 20 anions, which in oxides usually puts it 0.2 to 0.7 eV under the highest, and with nitrogen can put it further. Its conduction edge passes over up to as many empty levels that are spread over fewer than ten atoms.", "run_times": ["r²SCAN and HSE06 on the channel's crystal in our DFT code (8 atoms): 8 s on 16 vCPUs (Intel Xeon).", "melt, quench and vibrations of the glass with PET-MAD, 6 runs (105 atoms): 2,243 to 2,611 s each on 4 vCPUs (AMD EPYC).", "r²SCAN relaxation of the glass in our DFT code, 6 runs (105 atoms): 200 to 678 s each on 16 vCPUs (AMD EPYC, Intel Xeon).", "levels of the glass in our DFT code, once with HSE06 and twice with dielectric-dependent PBE0, 6 runs (105 atoms): 163 to 250 s each on 16 vCPUs (AMD EPYC).", "melt and quench of the insulator on the channel with PET-MAD, 10 runs (280 atoms): 1,163 to 2,334 s each on 16 vCPUs (AMD EPYC).", "r²SCAN relaxation of the stack in our DFT code, 10 runs (376 atoms): 213 to 348 s each on 16 vCPUs (AMD EPYC)."]}